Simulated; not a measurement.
{"formula": "Sr2Co2O5", "space_group": "Ima2", "property": "the thermal expansion, the Grüneisen parameter, and the volume and bulk modulus when warm", "method": {"name": "quasi-harmonic phonons, starting from the crystal as relaxed in r²SCAN+U (U = 2.3 eV on Co)", "program": "The DFT code; the learned potential PET-OMat", "settings": {"functional": "r2SCAN+U", "axes": false}, "run_in": "r²SCAN+U", "by_quantity": ["bulk modulus: r²SCAN+U, Reuss's bound at 300 K", "Grüneisen parameter: r²SCAN+U, quasi-harmonic to first order, at 300 K", "heat capacity: r²SCAN+U, quasi-harmonic to first order, at constant pressure, with the electrons' part, if any, at 300 K", "linear thermal expansion: r²SCAN+U, quasi-harmonic to first order, at 300 K; a mean over directions", "mean linear thermal expansion: r²SCAN+U, quasi-harmonic to first order; a mean over directions"], "in_general": "Phonons at a few wavevectors are calculated with the crystal pulled and pushed, after relaxing it in the chosen functional. Grüneisen's relation gives the expansion, at the volume of 0 K. Further anharmonicity and magnetic disorder are left out. For 50 simple crystals at 300 K, PBEsol and r²SCAN were typically 5–10% off measurement, and one time in ten a quarter off (Adachi, 2009; Corruccini and Gniewek, 1961; others). The DFT code gives the forces and stresses. Our own scripts take the compliance and the phonons by finite differences, and sum over the modes. Learned potentials, on structures that they relaxed, usually guide the choice of wavevectors and swelling.", "caveats": ["Learned potentials only chose its wavevectors and screened its stability.", "Here the full approximation takes each frequency as a straight line in the strain. In our test on seven cubic crystals, a fifth to a third of its rise over the first-order value came from that simplification.", "This first-order formula was chosen here over the full quasi-harmonic one because it matched measured expansions better, and this crystal may have been among those compared."]}, "values": {"mean_linear_thermal_expansion_at_300_K_by_r²SCAN+U_in_10⁻⁶/K": 14.6, "mean_linear_thermal_expansion_from_300_to_1000_K_by_r²SCAN+U_in_10⁻⁶/K": 16.2, "mean_Grüneisen_parameter_at_300_K_by_r²SCAN+U": 1.69, "thermal_pressure_coefficient_at_300_K_by_r²SCAN+U_in_MPa/K": 4.47, "Reuss_bulk_modulus_at_300_K_by_r²SCAN+U_in_GPa": "97.2 (and 107.7 at 0 K without vibrations)", "heat_capacity_at_constant_pressure_at_300_K_by_r²SCAN+U_in_J/(K·mol_of_atoms)": 21.6, "volume_at_300_K_with_vibrations_by_r²SCAN+U_in_Å³_per_atom": "13.41 (and 13.18 without them)", "mean_linear_thermal_expansion_at_300_K_in_the_full_quasi-harmonic_approximation_by_r²SCAN+U_in_10⁻⁶/K": 16.1, "share_of_the_positive_part_of_the_expansion_at_300_K_that_modes_with_a_negative_Grüneisen_parameter_cancel_by_r²SCAN+U_in_%": 0}, "structure": {"cell": {"a": 16.047, "b": 5.494, "c": 5.382}, "sites": [["Sr", "8c", 0.1094, 0.0097, 0], ["Co", "4a", 0, 0, 0.4982], ["Co", "4b", 0.25, 0.5621, 0.037], ["O", "4b", 0.25, 0.6253, 0.3844], ["O", "8c", 0.0048, 0.7486, 0.2496], ["O", "8c", 0.1439, 0.0343, 0.4886]], "relaxed_in": "r²SCAN+U (U = 2.3 eV on Co)", "starting_structure": "a measured one from the Crystallography Open Database"}, "notes_on_the_results": {"notes": ["Thermal expansion, quasi-harmonic to first order, in the DFT code with r²SCAN+U. The phonons are frozen waves at one special wavevector, in a supercell of 36 atoms, with the crystal pulled and pushed by up to 0.8%. The wavevectors were chosen by the learned potential PET-OMat, which gives 13.2 × 10⁻⁶/K for the mean coefficient, on a structure that the potential relaxed and DFT didn't. In our tests such a set typically missed a denser one's mean coefficient by 1%, and one time in ten by 4%.", "At 300 K the mean linear coefficient is 14.6 × 10⁻⁶/K. The mean coefficient is 7.8 at 100 K, 12.6 at 200 K, 15.5 at 400 K, 16.0 at 500 K, 16.5 at 700 K and 16.9 at 1000 K, and averages 16.2 from 300 to 1000 K. By 1300 K its mean length has changed by over 1.7%, beyond which this first-order theory isn't trusted. At face value, and if the crystal stays solid, it gives 17.1 at 1300 K. The modes and the stiffness are kept as at 0 K, so a real crystal's coefficient usually rises further when hot.", "At 300 K the coefficient is the mean Grüneisen parameter, 1.69, times the heat capacity, 2.64 J/(K cm³), over three times the bulk modulus, 102.3 GPa by Reuss's bound, all at the volume that zero-point motion gives at 0 K. The first two multiply to the thermal pressure coefficient, by which the pressure rises at fixed volume: 4.47 MPa/K. The full quasi-harmonic approximation, which lets the crystal soften as it swells, gives 16.1 × 10⁻⁶/K, which is no surer. Here the full approximation takes each frequency as a straight line in the strain. In our test on seven cubic crystals, a fifth to a third of its rise over the first-order value came from that simplification.", "The lowest third of the modes, at 124 cm⁻¹ on average and with 54% of their kinetic energy on Sr, have a Grüneisen parameter of 2.13, and add 7.0 × 10⁻⁶/K to the mean coefficient. For the middle third (259 cm⁻¹, 61% on O) those are 1.55 and 4.6, and for the highest (468 cm⁻¹, 86% on O) 1.24 and 2.8. In our test, a finer set of wavevectors typically moved such a parameter by under 0.1, but by up to 0.4, and a frequency by up to 6%. The electrons add 0.2 × 10⁻⁶/K to the mean coefficient. No mode at these wavevectors has a negative Grüneisen parameter.", "Zero-point motion changes the static crystal's volume by +0.87%, and warming to 300 K by a further +0.83%, which makes 13.41 Å³ per atom. That takes the bulk modulus from the static crystal's 107.7 GPa to 97.2. The heat capacity at 300 K is 21.1 J/(K·mol of atoms) at constant volume, and 21.6 at constant pressure. Of each, 0.2 is the electrons'.", "The calculated modes' frequencies follow, in cm⁻¹ at the volume of 0 K, with each one's Grüneisen parameter under an even pressure in brackets. At q = (0, 1/2, 1/2): 74 (5.68), 85 (2.50), 93 (0.38), 95 (1.68), 100 (2.14), 102 (2.35), 108 (2.35), 118 (1.11), 119 (1.66), 125 (1.43), 130 (1.35), 134 (0.10), 141 (1.54), 153 (2.72), 155 (2.72), 157 (3.78), 170 (1.29), 178 (3.53), 185 (2.51), 191 (1.49), 202 (1.54), 208 (0.69), 211 (1.45), 222 (1.58), 247 (2.42), 255 (1.79), 263 (1.70), 264 (1.13), 273 (1.53), 283 (1.54), 291 (1.21), 291 (1.29), 311 (1.63), 316 (1.55), 322 (1.58), 328 (1.23), 344 (1.29), 344 (1.30), 379 (1.14), 386 (1.39), 398 (1.64), 399 (1.64), 415 (0.79), 427 (1.54), 429 (1.01), 444 (1.34), 512 (1.16), 527 (0.44), 544 (2.23), 547 (2.01), 563 (0.89), 578 (0.76), 579 (1.08), 609 (0.29). Here q is in the reciprocal axes of the conventional cell.", "In DFT the crystal is stable at the wavevectors that were calculated, near the volume that zero-point motion gives it, and hasn't been tested elsewhere. The electrons are smeared by 0.25 eV, which can hide an instability that comes from states near the Fermi level. The crystal is stable throughout the zone in the learned potential PET-OMat, on a structure that the potential relaxed and DFT didn't. Left out are defects, melting and other changes of phase, and any anharmonicity beyond the modes' shift with strain. The spins keep their order at 0 K, so what its loss does to the volume, which makes Invar and other magnets shrink, is left out too."], "on_the_method": {"caveats": ["The wavevectors were chosen by the learned potential PET-OMat, which gives 13.2 × 10⁻⁶/K for the mean coefficient, on a structure that the potential relaxed and DFT didn't. In our tests such a set typically missed a denser one's mean coefficient by 1%, and one time in ten by 4%.", "For the middle third (259 cm⁻¹, 61% on O) those are 1.55 and 4.6, and for the highest (468 cm⁻¹, 86% on O) 1.24 and 2.8. In our test, a finer set of wavevectors typically moved such a parameter by under 0.1, but by up to 0.4, and a frequency by up to 6%."]}}, "run_times": {"this_calculation": ["The learned potential PET-OMat, relaxation, and quasi-harmonic phonons in supercells (18-atom unit cell): 61 s on 4 vCPUs (Intel Xeon).", "r²SCAN+U single point, 124 runs (spin-polarised): from 36 s (18 atoms, 147 k-points) to 5.7 min (36 atoms, 72 k-points) on 16 vCPUs, summing to 4.3 h.", "Together these used 69 vCPU-hours."]}}